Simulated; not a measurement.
{"material": "amorphous Ti₀.₇La₀.₃O₁.₅₉N₀.₁₈ on Si", "family": "amorphous insulators on silicon, germanium and other cubic channels", "design": {"channel": "Si", "host": "Ti", "guest": "La", "share": 0.3, "nitrogen": 0.1}, "what": "one cell of amorphous Ti₀.₇La₀.₃O₁.₅₉N₀.₁₈", "formula": "La11Ti26N7O58", "method": "Quenched from the melt with the learned potential PET-MAD, which also gave the vibrations, and relaxed with its cell in r²SCAN (our DFT code). The gap with vibrations is from one snapshot, so its difference from the gap at rest is noisy. A gap is at Γ. It passes over one filled level for every 20 anions, and up to as many empty ones that are spread over fewer than ten atoms. The number of empty levels that are passed over is 1 in r²SCAN, 0 in HSE06, and in dielectric-dependent PBE0 0 at rest and 2 in the snapshot. So those four gaps may not all end on the same level. With no empty level passed over in each, and the same filled ones, the gaps would be 3.06, 4.16, 4.50 and 4.24 eV. Our DFT code is version 0.2.0, and VASP is version 6.6.1, in our patched build r10. PET-MAD gives forces in two ways, as the gradient of its energy and by a quicker direct prediction, which needn't agree with it. This cell was quenched with the gradient, and the glasses in the method's own check against measurements with the direct forces. The optical permittivity is from r²SCAN in VASP.", "check_against_measurements": {"summary": "This method failed its check, against internal photoemission from one group on 12 channels and photoemission from seven groups on silicon. Between channels, a change in the insulator's conduction edge over the channel's valence edge was 0.68 eV off (root mean square), where 0.5 was allowed and predicting no change gives 0.70. A change of insulator was 0.69 eV off for electrons, against 0.64, and 0.87 for holes, against 0.92. Without silica, both were about twice as far off as predicting no change. Against internal photoemission, the conduction edges of insulators other than silica lay 0.5 eV too low on silicon, on average, and 0.5 eV too high on germanium. Barriers for holes were 0.7 eV too high on average, and Al₂O₃'s and HfO₂'s on silicon 0.9 to 2.3 eV too high. Nine of the alloy channels weren't compared, SiGe among them. The channel's gap, which the barrier for electrons subtracts, is unchecked, as are the density, the permittivity and the bonds.", "properties": {}}, "caveats": ["By our own rule, a cell is partly crystallised if its cations' strongest Bragg peak is over half a perfect crystal's. Glassy ones have 0.15 to 0.4 of it, and some lie between.", "The hybrid's gaps of these glasses can miss those of real films by about 2 eV either way. Silica's is 9.9 eV against a measured 8.9 (Afanas'ev and Stesmans, 2000)."], "quench_ps": 14.7, "partly_crystallised": false, "density_g_cm3": 4.562, "optical_permittivity_zz": 4.897, "gap_ev": {"r2scan": 3.139, "hse06": 4.155, "dielectric_dependent_pbe0": 4.502, "dielectric_dependent_pbe0_with_vibrations": 4.447}, "cations": {"La": {"anions_around": 7.364, "median_bond_angstrom": 2.509}, "Ti": {"anions_around": 5.231, "median_bond_angstrom": 1.928}}, "largest_force_left_ev_angstrom": 0.019, "structure_from_learned_potential": {"lattice_angstrom": [[11.173, 0.0, 0.0], [0.0, 11.173, 0.0], [0.0, 0.0, 11.173]], "sites_fractional": [["O", 0.5631, 0.0394, 0.8416], ["La", 0.8878, 0.0054, 0.0892], ["Ti", 0.7245, 0.1411, 0.4848], ["Ti", 0.8966, 0.8051, 0.3584], ["O", 0.0338, 0.3512, 0.2836], ["O", 0.7511, 0.6575, 0.0671], ["O", 0.6162, 0.8121, 0.6508], ["La", 0.1811, 0.9225, 0.2464], ["La", 0.9363, 0.6012, 0.9543], ["Ti", 0.0901, 0.6222, 0.2716], ["O", 0.8725, 0.2419, 0.4951], ["O", 0.1671, 0.5233, 0.3826], ["Ti", 0.1845, 0.2675, 0.7158], ["Ti", 0.396, 0.1914, 0.1886], ["O", 0.2299, 0.712, 0.2428], ["O", 0.1069, 0.5547, 0.124], ["O", 0.7293, 0.8452, 0.4028], ["O", 0.266, 0.2299, 0.2826], ["Ti", 0.4022, 0.364, 0.9185], ["O", 0.8137, 0.2552, 0.8658], ["Ti", 0.137, 0.8722, 0.9407], ["La", 0.4941, 0.1682, 0.6828], ["O", 0.5685, 0.7844, 0.8849], ["O", 0.8174, 0.1796, 0.2064], ["N", 0.8967, 0.7855, 0.5488], ["Ti", 0.9232, 0.5922, 0.6427], ["O", 0.5675, 0.1037, 0.1176], ["Ti", 0.6626, 0.7922, 0.0471], ["O", 0.6364, 0.0389, 0.5753], ["Ti", 0.9897, 0.1222, 0.5528], ["N", 0.6533, 0.2908, 0.5375], ["O", 0.9518, 0.0419, 0.884], ["Ti", 0.4322, 0.8079, 0.6054], ["N", 0.7844, 0.4142, 0.3225], ["O", 0.6096, 0.5644, 0.2341], ["O", 0.7938, 0.9457, 0.7235], ["O", 0.641, 0.1165, 0.346], ["Ti", 0.7571, 0.8866, 0.562], ["O", 0.7458, 0.4981, 0.8758], ["O", 0.3401, 0.3045, 0.7703], ["N", 0.5175, 0.3041, 0.2576], ["Ti", 0.6473, 0.9097, 0.8051], ["Ti", 0.082, 0.3931, 0.4525], ["O", 0.4515, 0.7942, 0.4461], ["O", 0.508, 0.8093, 0.1136], ["O", 0.4832, 0.4721, 0.478], ["La", 0.3192, 0.6462, 0.0496], ["O", 0.8486, 0.7089, 0.7791], ["O", 0.5583, 0.3227, 0.8349], ["La", 0.37, 0.6046, 0.3826], ["O", 0.8744, 0.4609, 0.1125], ["N", 0.9575, 0.4666, 0.5167], ["Ti", 0.6519, 0.2091, 0.1971], ["O", 0.4034, 0.9584, 0.6739], ["O", 0.0814, 0.6501, 0.6039], ["O", 0.9951, 0.5209, 0.7682], ["O", 0.0191, 0.1865, 0.6982], ["O", 0.4153, 0.2244, 0.4868], ["O", 0.97, 0.8149, 0.9677], ["Ti", 0.9095, 0.8641, 0.8159], ["O", 0.1687, 0.6988, 0.9018], ["O", 0.722, 0.8852, 0.1663], ["O", 0.2704, 0.8464, 0.0402], ["O", 0.4218, 0.6583, 0.6729], ["O", 0.2556, 0.1334, 0.636], ["Ti", 0.527, 0.4516, 0.1546], ["Ti", 0.9681, 0.2002, 0.8806], ["Ti", 0.8896, 0.3301, 0.2155], ["Ti", 0.7995, 0.3992, 0.4922], ["O", 0.076, 0.7785, 0.3952], ["O", 0.3763, 0.5032, 0.1997], ["La", 0.1578, 0.3423, 0.0888], ["Ti", 0.064, 0.8074, 0.5576], ["O", 0.0975, 0.9784, 0.0673], ["La", 0.2152, 0.5807, 0.7391], ["O", 0.0613, 0.8641, 0.7549], ["La", 0.6258, 0.6095, 0.7455], ["O", 0.176, 0.3882, 0.6063], ["O", 0.8558, 0.0245, 0.5091], ["La", 0.5584, 0.922, 0.2927], ["O", 0.982, 0.2357, 0.0482], ["O", 0.6637, 0.3407, 0.0826], ["Ti", 0.2299, 0.9661, 0.6818], ["N", 0.3618, 0.2532, 0.0379], ["O", 0.2499, 0.8129, 0.6125], ["O", 0.2844, 0.013, 0.4148], ["O", 0.7611, 0.5336, 0.6028], ["O", 0.2736, 0.4689, 0.9315], ["O", 0.4973, 0.4923, 0.9923], ["Ti", 0.5289, 0.3294, 0.4312], ["O", 0.3692, 0.0264, 0.1887], ["O", 0.0888, 0.9827, 0.5643], ["O", 0.1194, 0.2877, 0.8679], ["Ti", 0.2657, 0.1606, 0.4453], ["Ti", 0.7839, 0.5609, 0.2145], ["La", 0.4157, 0.9813, 0.9869], ["N", 0.9099, 0.6582, 0.2737], ["O", 0.9575, 0.9271, 0.2718], ["O", 0.7533, 0.8965, 0.9366], ["O", 0.1024, 0.2097, 0.4622], ["O", 0.2378, 0.9796, 0.8466], ["Ti", 0.6965, 0.3544, 0.9176]]}, "structure_after_r2scan": {"lattice_angstrom": [[11.221, -0.106, 0.044], [-0.106, 11.236, -0.236], [0.044, -0.236, 10.972]], "sites_fractional": [["O", 0.581, 0.0415, 0.8423], ["La", 0.8775, 0.9908, 0.0917], ["Ti", 0.728, 0.1363, 0.4742], ["Ti", 0.8914, 0.7965, 0.3626], ["O", 0.0404, 0.3504, 0.2768], ["O", 0.7429, 0.6646, 0.093], ["O", 0.607, 0.8021, 0.6662], ["La", 0.1822, 0.9225, 0.2476], ["La", 0.9322, 0.6119, 0.9624], ["Ti", 0.1003, 0.6245, 0.284], ["O", 0.8775, 0.2281, 0.4688], ["O", 0.1794, 0.5238, 0.3856], ["Ti", 0.1928, 0.2627, 0.7151], ["Ti", 0.4021, 0.1976, 0.1837], ["O", 0.2419, 0.7155, 0.2526], ["O", 0.109, 0.5633, 0.1259], ["O", 0.7227, 0.831, 0.3985], ["O", 0.2744, 0.2342, 0.2869], ["Ti", 0.4078, 0.3749, 0.909], ["O", 0.8209, 0.2769, 0.8573], ["Ti", 0.1356, 0.8756, 0.9437], ["La", 0.5034, 0.1593, 0.681], ["O", 0.5303, 0.8159, 0.9277], ["O", 0.8173, 0.1843, 0.1761], ["N", 0.8923, 0.8018, 0.5459], ["Ti", 0.9275, 0.5714, 0.6549], ["O", 0.5595, 0.1238, 0.1035], ["Ti", 0.6333, 0.782, 0.0706], ["O", 0.6237, 0.0226, 0.5459], ["Ti", 0.9907, 0.1171, 0.5454], ["N", 0.6609, 0.2835, 0.5379], ["O", 0.9365, 0.055, 0.8919], ["Ti", 0.425, 0.8055, 0.6245], ["N", 0.7843, 0.4033, 0.3157], ["O", 0.5992, 0.5483, 0.2493], ["O", 0.7839, 0.9368, 0.728], ["O", 0.6549, 0.117, 0.3298], ["Ti", 0.7422, 0.8857, 0.561], ["O", 0.7392, 0.5163, 0.8648], ["O", 0.3507, 0.2918, 0.7661], ["N", 0.5197, 0.3082, 0.2633], ["Ti", 0.6424, 0.8966, 0.8204], ["Ti", 0.0963, 0.3865, 0.4478], ["O", 0.453, 0.7935, 0.4631], ["O", 0.4993, 0.7608, 0.1706], ["O", 0.5042, 0.4842, 0.5021], ["La", 0.3238, 0.656, 0.048], ["O", 0.8714, 0.7025, 0.7701], ["O", 0.5671, 0.3458, 0.8107], ["La", 0.3995, 0.6101, 0.3651], ["O", 0.8677, 0.4649, 0.1056], ["N", 0.9696, 0.4492, 0.5184], ["Ti", 0.6541, 0.2192, 0.1875], ["O", 0.3995, 0.9563, 0.6993], ["O", 0.0675, 0.6514, 0.611], ["O", 0.9976, 0.505, 0.7789], ["O", 0.0181, 0.186, 0.6926], ["O", 0.4194, 0.2385, 0.4962], ["O", 0.9696, 0.8219, 0.9658], ["Ti", 0.9041, 0.8597, 0.8107], ["O", 0.1632, 0.7052, 0.901], ["O", 0.6814, 0.9089, 0.1597], ["O", 0.2706, 0.8545, 0.0432], ["O", 0.411, 0.6567, 0.6889], ["O", 0.2576, 0.1252, 0.6329], ["Ti", 0.5206, 0.4467, 0.1475], ["Ti", 0.9676, 0.2081, 0.879], ["Ti", 0.9011, 0.3287, 0.1945], ["Ti", 0.8122, 0.3857, 0.481], ["O", 0.075, 0.775, 0.3936], ["O", 0.3669, 0.4964, 0.1888], ["La", 0.1728, 0.3587, 0.0912], ["Ti", 0.0556, 0.8071, 0.5596], ["O", 0.0928, 0.9815, 0.0747], ["La", 0.211, 0.5819, 0.7357], ["O", 0.0597, 0.8768, 0.7504], ["La", 0.603, 0.5591, 0.7021], ["O", 0.1876, 0.3833, 0.6072], ["O", 0.8479, 0.0246, 0.5217], ["La", 0.5372, 0.9318, 0.3156], ["O", 0.9866, 0.2657, 0.0456], ["O", 0.6562, 0.3491, 0.0728], ["Ti", 0.2215, 0.9658, 0.6858], ["N", 0.3751, 0.2731, 0.0369], ["O", 0.2468, 0.8129, 0.6165], ["O", 0.3104, 0.0176, 0.4072], ["O", 0.7697, 0.5212, 0.5919], ["O", 0.2783, 0.474, 0.9185], ["O", 0.5004, 0.5031, 0.9865], ["Ti", 0.5371, 0.3381, 0.4394], ["O", 0.3728, 0.0329, 0.1803], ["O", 0.0897, 0.9808, 0.5525], ["O", 0.1311, 0.2749, 0.8694], ["Ti", 0.2754, 0.1633, 0.4445], ["Ti", 0.7807, 0.5546, 0.2219], ["La", 0.4107, 0.995, 0.9703], ["N", 0.9118, 0.6433, 0.2849], ["O", 0.9486, 0.9161, 0.2723], ["O", 0.7541, 0.8614, 0.9351], ["O", 0.1098, 0.2031, 0.4566], ["O", 0.2268, 0.9906, 0.8543], ["Ti", 0.7005, 0.3715, 0.9085]]}, "run_times": ["r²SCAN and HSE06 on the channel's crystal in our DFT code (8 atoms): 26 s on 16 vCPUs (Intel Xeon).", "melt and quench of the insulator on the channel with PET-MAD, 10 runs (214 atoms): 973 to 1,450 s each on 16 vCPUs (AMD EPYC, Intel Xeon).", "r²SCAN relaxation of the stack in our DFT code, 10 runs (214 atoms): 121 to 235 s each on 16 vCPUs (AMD EPYC, Intel Xeon).", "melt, quench and vibrations of the glass with PET-MAD, on its energy's gradient, 6 runs (102 atoms): 3,514 to 3,897 s each on 4 vCPUs (AMD EPYC).", "r²SCAN relaxation of the glass in our DFT code, 6 runs (102 atoms): 158 to 529 s each on 16 vCPUs (AMD EPYC).", "levels of the glass in our DFT code, once with HSE06 and twice with dielectric-dependent PBE0, 6 runs (102 atoms): 298 to 907 s each on 16 vCPUs (AMD EPYC, Intel Xeon)."]}